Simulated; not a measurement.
{"formula": "LaScAl2", "space_group": "P4/mmm", "property": "orbital make-up of the electronic states", "method": {"name": "r²SCAN, with Löwdin's projections of the states", "program": "our DFT code", "known_error": "In our tests on 61 crystals, our DFT code and VASP agreed within 0.05 eV on a centre and 1 point on a share nine times in ten, but another choice of orbitals often changes a share by 10 to 60% of itself, and typically moves a centre by 0.1 eV, or by 0.3 for an early metal's d and 0.7 for a metal's p."}, "notes": ["Our DFT code projects the states on free atoms' orbitals, made orthogonal by Löwdin's method, and our own script averages over energy, so counts and shares are approximate.", "A shell's centre is the mean energy of the middle 80% of its filled states, over all its element's atoms, and its marks are the means around their 10% and 90% points. Its count includes its share of the bonds, so a formally empty shell has one too.", "Energies are from the Fermi level, and states are counted down to −12 eV, or −17 for La 5d, Sc 3d and Al 3p. A shell may have gaps between its marks, so its centre is a mean and needn't be a level. Weight in a distant band can pull a mark far out, and the centre too.", "Densities of states are of both spins, and are converged to about 5%, except beside narrow peaks and in dips. Those at the Fermi level are averaged over about 0.1 eV, so beside a steep edge they take in its tail.", "The rest of the states lies in shells that aren't named, such as most elements' outer s, or in no orbital, as between the atoms. Most metals' empty p shells aren't projected on, so their neighbours' counts and shares take in part of that weight.", "The d shells of La and Sc are wide enough to take in part of the neighbours' states, so their weight in the filled states and at the Fermi level can be too high.", "The f shell of La is empty in the free atom, so its count is mixed in from other states, and its weight in the filled states and at the Fermi level depends much on the projection."], "values": {"filled_shells": {"La 5d": {"electrons_per_atom": 2.4, "centre_eV": -1.88, "lower_mark_eV": -4.9, "upper_mark_eV": -0.3}, "La 4f": {"electrons_per_atom": 0.2, "centre_eV": -1.07, "lower_mark_eV": -3.1, "upper_mark_eV": -0.1}, "Sc 3d": {"electrons_per_atom": 1.9, "centre_eV": -1.79, "lower_mark_eV": -4.7, "upper_mark_eV": -0.4}, "Al 3p": {"electrons_per_atom": 2.2, "centre_eV": -2.14, "lower_mark_eV": -5.1, "upper_mark_eV": -0.7}}, "states_at_the_fermi_level_per_eV_per_atom": 0.49, "mean_states_per_eV_per_atom_in_ranges_from_the_fermi_level": {"−1.5 to 0 eV": 0.62, "−0.3 to 0 eV": 0.54, "0 to 0.3 eV": 0.53, "0 to 1.5 eV": 1.01}, "shares_at_the_fermi_level_percent": {"La 5d": 32, "Sc 3d": 25, "Al 3p": 24, "La 4f": 6, "the rest": 13}, "states_at_the_fermi_level_per_eV_per_atom_of_its_element": {"La 5d": 0.61, "La 4f": 0.12, "Sc 3d": 0.49, "Al 3p": 0.24}}, "structure": {"cell": {"a": 3.586, "c": 7.236}, "sites": [["La", "1a", 0, 0, 0], ["Sc", "1b", 0, 0, 0.5], ["Al", "2h", 0.5, 0.5, 0.2952]], "relaxed_in": "r²SCAN", "starting_structure": "a calculated one from the Alexandria database"}, "ground_state": {"method": "r²SCAN", "program": "our DFT code", "energy_above_hull_meV_per_atom": 51, "magnetic_order": "none"}, "notes_on_the_results": {"notes": ["Within 1.5 eV of the Fermi level the density of states, per eV and atom and averaged over about 0.1 eV, is highest (1.63) at +0.95 eV. Within 1.5 eV of the Fermi level it is lowest (0.49) at the Fermi level."]}, "run_times": {"this_property": ["Our DFT code, r²SCAN single point with density of states (4 atoms, 500 k-points, 2,916-point k-mesh for the density of states): 14 s on 4 vCPUs (AMD EPYC)."]}}